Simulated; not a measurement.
{"formula": "K5AuO2Te", "space_group": "P4/mmm", "property": "phonon spectrum", "method": {"name": "harmonic phonons by finite displacements in r²SCAN+rVV10", "program": "The DFT code for the forces and phonopy 4.13 for the interpolation, with our own scripts for the force constants and sums", "known_error": "In our tests of r²SCAN on insulators without moments, the highest optical frequency at Γ, without any longitudinal shift, was typically 1.3% from the measured one (91 crystals) and the entropy at 298 K 1.2% (62), with nine in ten within about 6 and 4%, but one soft polar mode was 30% too low."}, "notes": ["The force constants are from frozen waves at 8 distinct wavevectors, on a superlattice that is at least 15 Å across.", "The LO–TO splitting is from Born charges and ε∞ found by perturbation theory with r²SCAN.", "The optical frequencies at Γ are without the shift of the longitudinal modes.", "The sums over the modes are given whether or not the crystal survives to each temperature, and leave out anharmonicity and thermal expansion.", "An instability between the calculated wavevectors could be missed, as could a weak one to a uniform strain.", "The Debye temperature is that of a Debye spectrum with the same mean frequency, and can lie far from the usual one, which rests on the sound waves.", "The dispersion's lines are in the reciprocal axes of the conventional cell, and run from Γ up to the wave that doubles the primitive cell. A point with * is interpolated, which is least sure for the lowest branches, and can make a real mode imaginary. At ζ = 0 the longitudinal modes have their shift for that direction.", "The values leave out spin–orbit coupling.", "The remaining notes are on the crystal's structure and ground state.", "In our tests on compounds of Rh, Ir, Pd, Pt or Au with oxygen or a halogen, the gap in r²SCAN+rVV10 was typically 30 to 50% narrower than HSE06's, which may itself be too wide.", "With spin–orbit coupling a gap in r²SCAN+rVV10 is usually too narrow, so it needn't be nearer the real one than the gap without."], "structure": {"cell": {"a": 5.337, "c": 9.182}, "sites": [["K", "1a", 0, 0, 0], ["K", "4i", 0, 0.5, 0.2611], ["Au", "1b", 0, 0, 0.5], ["O", "2g", 0, 0, 0.2823], ["Te", "1c", 0.5, 0.5, 0]], "relaxed_in": "r²SCAN+rVV10", "starting_structure": "a calculated one from the Open Quantum Materials Database"}, "values": {"has_imaginary_modes": false, "highest_frequency_cm-1": 611, "optical_frequencies_at_gamma_cm-1": [61, 61, 71, 71, 79, 83, 87, 87, 99, 101, 101, 113, 123, 123, 135, 150, 150, 175, 232, 232, 280, 280, 543, 602], "highest_longitudinal_frequency_at_gamma_cm-1": 605, "frequencies_at_zone_boundary_cm-1": {"Z": [24, 24, 40, 40, 59, 68, 81, 81, 89, 90, 90, 93, 93, 94, 135, 135, 139, 142, 142, 143, 174, 232, 232, 280, 280, 598, 611], "X": [40, 50, 54, 55, 65, 75, 77, 87, 94, 96, 98, 105, 106, 106, 111, 115, 137, 140, 144, 179, 188, 233, 245, 281, 306, 540, 597], "R": [46, 48, 54, 59, 66, 70, 78, 90, 96, 102, 103, 104, 106, 106, 110, 125, 129, 136, 147, 159, 196, 233, 261, 281, 296, 557, 593], "M": [58, 58, 62, 64, 66, 66, 75, 75, 82, 82, 90, 90, 126, 126, 128, 137, 139, 139, 141, 198, 199, 247, 247, 298, 298, 535, 597], "A": [60, 60, 65, 65, 68, 68, 68, 80, 80, 83, 102, 102, 121, 121, 132, 133, 137, 138, 144, 176, 208, 247, 247, 298, 298, 555, 591]}, "dispersion_cm-1": {"(ζ, 0, 0)": {"ζ = 0": [0, 0, 0, 61, 61, 71, 71, 79, 83, 87, 89, 99, 101, 113, 123, 123, 130, 135, 150, 150, 175, 232, 232, 280, 308, 543, 602], "ζ = 1/4*": [26, 26, 50, 60, 69, 70, 79, 80, 87, 88, 92, 103, 105, 109, 117, 125, 134, 139, 147, 164, 176, 233, 239, 281, 308, 541, 599], "ζ = 1/2": [40, 50, 54, 55, 65, 75, 77, 87, 94, 96, 98, 105, 106, 106, 111, 115, 137, 140, 144, 179, 188, 233, 245, 281, 306, 540, 597]}, "(ζ, ζ, 0)": {"ζ = 0": [0, 0, 0, 61, 61, 71, 71, 79, 83, 87, 89, 99, 101, 113, 123, 123, 130, 135, 150, 150, 175, 232, 232, 280, 308, 543, 602], "ζ = 1/4": [38, 44, 59, 67, 69, 69, 76, 77, 86, 87, 89, 104, 110, 116, 125, 133, 133, 138, 147, 173, 177, 236, 243, 288, 304, 539, 598], "ζ = 1/2": [58, 58, 62, 64, 66, 66, 75, 75, 82, 82, 90, 90, 126, 126, 128, 137, 139, 139, 141, 198, 199, 247, 247, 298, 298, 535, 597]}, "(0, 0, ζ)": {"ζ = 0": [0, 0, 0, 61, 61, 71, 71, 80, 83, 87, 87, 99, 101, 101, 123, 123, 135, 143, 150, 150, 181, 232, 232, 280, 280, 602, 605], "ζ = 1/4*": [14, 14, 37, 51, 51, 77, 78, 78, 85, 88, 88, 97, 98, 98, 128, 128, 136, 144, 147, 147, 178, 232, 232, 280, 280, 599, 608], "ζ = 1/2": [24, 24, 40, 40, 59, 68, 81, 81, 89, 90, 90, 93, 93, 94, 135, 135, 139, 142, 142, 143, 174, 232, 232, 280, 280, 598, 611]}}, "density_of_states": {"bin_width_cm-1": 40, "percent_of_modes": [2, 25, 25, 19, 6, 4, 4, 7, 0, 0, 0, 0, 0, 3, 4, 0]}, "mean_frequency_cm-1": 160, "mean_frequency_by_element_cm-1": {"K": 118, "Au": 89, "O": 347, "Te": 72}, "debye_temperature_of_the_mean_frequency_K": 308, "widest_gap_cm-1": 227, "branch_groups": [{"branches": 21, "range_cm-1": [0, 208], "kinetic_energy_percent": {"K": 69, "Te": 14, "Au": 14}}, {"branches": 2, "range_cm-1": [232, 261], "kinetic_energy_percent": {"O": 82, "K": 18}}, {"branches": 2, "range_cm-1": [280, 308], "kinetic_energy_percent": {"O": 91}}, {"branches": 2, "range_cm-1": [535, 611], "kinetic_energy_percent": {"O": 94}}], "zero_point_energy_meV_per_atom": 29.8, "vibrational_free_energy_meV_per_atom": {"50 K": 29, "100 K": 23, "200 K": -1, "298 K": -36, "600 K": -187, "1000 K": -445}, "vibrational_entropy_J_per_K_mol_atoms": {"50 K": 6.2, "100 K": 16.0, "200 K": 29.7, "298 K": 38.7, "600 K": 55.5, "1000 K": 68.0}, "isochoric_heat_capacity_J_per_K_mol_atoms": {"50 K": 10.6, "100 K": 17.4, "200 K": 21.7, "298 K": 23.2, "600 K": 24.4, "1000 K": 24.8}, "isochoric_specific_heat_at_298_K_J_per_g_K": 0.378, "mean_on_site_force_constant_N_per_m": {"K": 37, "Au": 207, "O": 139, "Te": 44}, "rms_displacement_along_one_axis_at_298_K_Å": {"K": 0.152, "Au": 0.11, "O": 0.123, "Te": 0.13}, "rms_displacement_along_one_axis_at_0_K_Å": {"K": 0.066, "Au": 0.037, "O": 0.065, "Te": 0.046}, "rms_displacement_by_axis_at_298_K_Å": {"K": {"c": 0.153, "perpendicular to c": 0.151}, "Au": {"c": 0.1, "perpendicular to c": 0.115}, "O": {"c": 0.105, "perpendicular to c": 0.131}, "Te": {"c": 0.131, "perpendicular to c": 0.129}}}, "ground_state": {"method": "r²SCAN+rVV10", "program": "dft", "energy_above_hull_meV_per_atom": 0, "magnetic_order": "none"}, "notes_on_the_results": {"notes": ["The zone's boundary is listed only where a wave doubles the cell. The softest mode there has 49% of its kinetic energy on K and 44% on Te, and moves the atoms mostly perpendicular to c. Te moves furthest."]}, "run_times": {"this_property": ["r²SCAN+rVV10 single point (9 atoms, 128 k-points): 34 s on 4 vCPUs (Intel Xeon).", "r²SCAN+rVV10 single point, 40 runs: from 6 s (9 atoms, 128 k-points) to 82 s (36 atoms, 32 k-points) on 16 vCPUs, summing to 19 min.", "r²SCAN DFPT permittivity and Born charges with their ground state (9 atoms, 75 k-points, further k-points of its own for the field's response): 21 s on 16 vCPUs (Intel Xeon).", "phonopy, phonon spectrum and thermal properties from given force constants (9 atoms): 2 s on 4 vCPUs (AMD EPYC).", "phonopy, phonon density of states from given force constants (9 atoms): 2 s on 4 vCPUs (AMD EPYC).", "phonopy, phonon dispersion from given force constants (9 atoms): 2 s on 4 vCPUs (AMD EPYC).", "Together these used 5.3 vCPU-hours."]}}